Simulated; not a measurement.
{"formula": "YSc2NpO8", "space_group": "Cmmm", "property": "refractive index and optical absorption", "method": {"name": "r²SCAN by independent particles, moved to HSE06's gap, without excitons, local fields, phonons or spin–orbit coupling", "program": "dft", "known_error": "In our tests on 54 crystals with direct gaps over 1.2 eV, it missed the refractive index measured below the gap by 3% on average, while Abbe numbers were about a quarter too high, and absorption near the edge was often only half the measured."}, "notes": ["The onsets share the error of HSE06's gap. In our three tests on gaps that end in an empty f level, HSE06 without spin–orbit coupling lay 0 to 1.1 eV above the measured optical gap.", "Coordinates of k are in the reciprocal axes of the conventional cell.", "The remaining notes are on the crystal's structure and ground state.", "Where empty 5f levels set the gap, that in r²SCAN can be far narrower than a hybrid functional's, and we haven't tested it against measurement.", "With spin–orbit coupling a gap in r²SCAN is usually too narrow, so it needn't be nearer the real one than the gap without."], "caution": "Some of these results are doubtful; see the notes after them.", "values": {"refractive_index_at_long_wavelengths": 2.15, "electronic_permittivity": 4.61, "refractive_index_at_589_nm": 2.24, "refractive_index_at_589_nm_by_polarisation": {"along a": 2.17, "along b": 2.27, "along c": 2.29}, "birefringence_at_long_wavelengths": 0.118, "birefringence_at_589_nm": 0.122, "abbe_number": null, "onset_of_direct_absorption_at_1_per_μm_eV": 2.74, "onset_above_band_gap_eV": 0.1, "onset_of_direct_absorption_at_10_per_μm_eV": 3.61, "direct_absorption_at_589_nm_per_μm": 0, "efficiency_of_an_ideal_solar_cell_0.5_μm_thick_by_direct_absorption_percent": 7.0}, "structure": {"cell": {"a": 6.865, "b": 6.886, "c": 6.758}, "sites": [["Y", "2a", 0, 0, 0], ["Sc", "4l", 0, 0.5, 0.2314], ["Np", "2d", 0, 0, 0.5], ["O", "4i", 0, 0.317, 0], ["O", "4j", 0, 0.2879, 0.5], ["O", "8o", 0.1946, 0, 0.2736]], "relaxed_in": "r²SCAN", "starting_structure": "a calculated one from the Alexandria database"}, "ground_state": {"method": "r²SCAN", "program": "dft", "energy_above_hull_meV_per_atom": 88, "magnetic_order": "none"}, "notes_on_the_results": {"notes": ["Every transition is moved up by 1.58 eV, which makes the least direct gap 2.67 eV, as in HSE06. The band gap in HSE06 is 2.64 eV, and without phonons nothing is absorbed between the two.", "The transition across r²SCAN's least direct gap, at the zone-boundary point k = (0, 1, 0.5), is forbidden or nearly so: its Kane energy 2|p|²/m is under 0.01 eV. No transition at that point up to 3.0 eV higher has a mean Kane energy of 1 eV.", "Some polarisation reaches 1 per μm at 2.72 eV, and each has done so by 3.19 eV. But they don't all reach it at once until 3.43 eV. By axis, it is first reached at 2.72 eV along a, 3.18 eV along b and 2.72 eV along c.", "Up to 10 eV, the mean ε₂, smoothed by 0.1 eV, has peaks of 3.6 at 4.5 eV, 4.1 at 5.9 eV, 5.7 at 7.6 eV and 5.6 at 8.8 eV.", "The mean index rises by 0.0939 from 656 to 486 nm, for an Abbe number of 13.2, which doesn't count, since the crystal absorbs at or near those wavelengths.", "Sunlight (AM1.5G) offers 4.6 mA/cm² above the band gap of 2.64 eV, of which a film 500 nm thick on a mirror, with no reflection at its front, absorbs 3.3. With only the radiative loss of a perfect absorber with that gap, a film's efficiency would be 7.0%. That is as uncertain as the absorption near the edge.", "The shift exceeds the gap that it corrects, so the strength of the absorption near the edge is uncertain. With an empty 5f shell, the real absorption can begin far under HSE06's gap. UO₃'s begins about 1 eV under it (Wei et al., Chem. Sci. 16, 6744, 2025), and uranyl salts absorb from 2.5 eV (Skrodzki et al., Sci. Rep. 8, 11629, 2018), though our HSE06 gives UO₂F₂ a gap of 5.0 eV. If p, d or f levels of Np form a band edge, spin–orbit coupling mixes them, which can brighten a weak or forbidden transition, though not one that parity forbids, and can shrink the spread between polarisations. r²SCAN misplaces the f levels of Np, so the transitions from or to them are unreliable.", "Spin–orbit coupling, which is left out, narrows the least direct gap by 0.19 eV, and may move the onsets by as much."]}, "run_times": {"this_property": ["HSE06 single point with band energies (12 atoms, 108 k-points, bands at 6 k-points): 1.7 min on 16 vCPUs (Intel Xeon).", "r²SCAN single point with independent-particle optics, 2 runs (12 atoms, 96 k-points): 25 s (1 k-point for the optics, 43 empty bands) and 5.4 min (63 empty bands, k·p interpolation between the k-points) on 4 vCPUs (Intel Xeon).", "Together these used 50 vCPU-minutes."]}}